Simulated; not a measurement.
{"formula": "Sc3PtN", "space_group": "Pm-3m", "property": "Bader charges", "method": {"name": "r²SCAN, with Bader's analysis of the density", "program": "our DFT code", "known_error": "In our tests on over 100 crystals, our DFT code's and VASP's mean charges of an element differed by 0.01 e in the median, and by about 0.3 e at most, in perchlorates, where our DFT code's match a calculation with all the electrons."}, "notes": ["A Bader charge is not an oxidation state: in a salt it's usually smaller, and in an alloy it also counts how the atoms share the space.", "Our own script averages the atoms' charges, and gives any maximum of the density on a bond between two like atoms of a non-metal or metalloid to those atoms.", "Electrons between the atoms, as in an electride, count as an atom's unless the density has a maximum there.", "The values leave out spin–orbit coupling."], "caution": "The crystal's structure or ground state is in some doubt; see the notes after the results.", "structure": {"cell": {"a": 4.346}, "sites": [["Sc", "3c", 0, 0.5, 0.5], ["Pt", "1a", 0, 0, 0], ["N", "1b", 0.5, 0.5, 0.5]], "relaxed_in": "r²SCAN", "starting_structure": "a calculated one from the Alexandria database"}, "values": {"mean_charges_e": {"Sc": 1.62, "Pt": -2.88, "N": -1.98}, "mean_basin_volumes_Å3": {"Sc": 10.7, "Pt": 36.5, "N": 13.4}}, "ground_state": {"method": "r²SCAN", "program": "our DFT code", "energy_above_hull_meV_per_atom": 93, "magnetic_order": "ferromagnetic"}, "notes_on_the_results": {"notes": ["The remaining notes are on the crystal's structure and ground state.", "DFT often gives a metal weak moments that the real one lacks, so this one's may not be real."]}, "run_times": {"this_property": ["Our DFT code, r²SCAN single point with Bader charges (5 atoms, 1,024 k-points, spin-polarised): 19 s on 4 vCPUs (Intel Xeon)."]}}